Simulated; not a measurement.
{"formula": "K2Al2As2O7", "space_group": "P-3m1", "property": "Bader charges", "method": {"name": "r²SCAN, with Bader's analysis of the density", "program": "our DFT code", "known_error": "In our tests on over 100 crystals, our DFT code's and VASP's mean charges of an element differed by 0.01 e in the median, and by about 0.3 e at most, in perchlorates, where our DFT code's match a calculation with all the electrons."}, "notes": ["Sites are numbered by element in the order of the structure's list, and are given only where an element's atoms differ by 0.05 e or more.", "A Bader charge is not an oxidation state: in a salt it's usually smaller, and in an alloy it also counts how the atoms share the space.", "Our own script averages the atoms' charges, and gives any maximum of the density on a bond between two like atoms of a non-metal or metalloid to those atoms.", "The remaining notes are on the crystal's structure and ground state.", "The gap in r²SCAN is typically 20 to 30% too narrow, by our tests."], "caution": "The crystal's structure or ground state is in some doubt; see the notes after the results.", "values": {"mean_charges_e": {"K": 0.87, "Al": 2.57, "As": 1.76, "O": -1.49}, "charges_of_unlike_sites_e": {"O1": -1.71, "O2": -1.45}, "mean_basin_volumes_Å3": {"K": 19.1, "Al": 3.6, "As": 21.1, "O": 17.6}}, "structure": {"cell": {"a": 5.469, "c": 8.164}, "sites": [["K", "2d", "1/3", "2/3", 0.4058], ["Al", "2c", 0, 0, 0.2073], ["As", "2d", "1/3", "2/3", 0.8231], ["O", "1a", 0, 0, 0], ["O", "6i", 0.1732, 0.8268, 0.7092]], "relaxed_in": "r²SCAN", "starting_structure": "a calculated one, made by putting other elements into a structure from the Materials Project or the Crystallography Open Database and relaxing it with the learned potential PET-OMat"}, "ground_state": {"method": "r²SCAN", "program": "our DFT code", "energy_above_hull_meV_per_atom": 0, "magnetic_order": "none"}, "notes_on_the_results": {"notes": ["The remaining notes are on the crystal's structure and ground state.", "Learned potentials relaxed some other structures of this formula and put them higher, and DFT didn't calculate them, so one may still be lower."]}, "run_times": {"this_property": ["Our DFT code, r²SCAN single point with Bader charges (13 atoms, 240 k-points): 19 s on 4 vCPUs (Intel Xeon)."]}}